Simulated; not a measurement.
{"formula": "Sr2Ca3Si4", "space_group": "P2_1/c", "property": "magnetic moments under pressure", "method": {"name": "r²SCAN, from cells of slightly less and more volume with the shape and atoms relaxed, at 0 K", "program": "dft", "known_error": "In our tests of r²SCAN on three strongly magnetic metals, the net moment's fall with pressure was within 12% of the measured one in two of them, but three times too small in YFe₂, and in 29 crystals whose d ln m/d ln V was 1 or more, another meta-GGA found no magnetic order in half, and typically differed by a factor of two in the rest."}, "caution": "Some of these results are doubtful; see the notes after them.", "values": {"log_moment_slope_with_log_volume": -2.18, "hydrostatic_bulk_modulus_GPa": 42.0}, "structure": {"cell": {"a": 8.206, "b": 8.024, "c": 7.75, "beta": 105.18}, "sites": [["Sr", "4e", 0.3011, 0.1755, 0.4133], ["Ca", "2a", 0, 0, 0], ["Ca", "4e", 0.2559, 0.6825, 0.2497], ["Si", "4e", 0.0031, 0.6065, 0.8936], ["Si", "4e", 0.4276, 0.5266, 0.611]], "relaxed_in": "r²SCAN", "starting_structure": "a calculated one from the Alexandria database"}, "ground_state": {"method": "r²SCAN", "program": "dft", "energy_above_hull_meV_per_atom": 39, "magnetic_order": "ferromagnetic", "kind_of_order_is_decided_in_this_method": false}, "notes_on_the_results": {"notes": ["With 2% less and more volume (steps of 0.02 in ln V), and the shape and atoms relaxed, in the same magnetic order, the pressure changes by +0.88 and −0.80 GPa, which is a bulk modulus of 42.0 GPa. Each 1% of volume changes a by 0.22%, b by 0.30% and c by 0.44%, and the angles too.", "The integral of the spin density's size, which is 0.08 μB per atom, changes by +4.19% when squeezed and by −4.55% when stretched, so d ln m/d ln V is −2.18. The net moment changes by +0.030 and −0.037 μB per formula unit.", "Its elastic constants didn't settle whether the structure is mechanically stable, and these results are for it with its symmetry kept.", "The remaining notes are on the crystal's structure and ground state.", "The magnetic order is undecided, since a rougher run with opposed spins, which are slight within the atomic spheres, ended near or below parallel spins and wasn't followed up. DFT often gives a metal weak moments that the real one lacks, so this one's may not be real."]}, "run_times": {"this_property": ["r²SCAN relaxation in a fixed cell, 9 runs (18 atoms, 180 k-points, spin-polarised): from 33 s (1 step) to 3.9 min (4 steps) on 16 vCPUs, summing to 17 min."]}}